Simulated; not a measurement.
{"formula": "Au2Sn3", "space_group": "C2/m", "property": "Mössbauer parameters", "of": {"nucleus": "197Au"}, "method": {"name": "r²SCAN", "program": "dft", "known_error": "Those of linear gold(I) were 11 to 38% too small, and those of square-planar gold(III) up to 1.9 mm/s off, most of all where the measured one is near zero."}, "notes": ["Spin–orbit coupling is left out, which can move the gradients at and beside Au and Sn. In our tests it moved some heavy elements' by next to nothing, and Bi's in Bi₂Se₃ by over half.", "Where the asymmetry is near 1, the signs and Vzz's axis say little.", "The line was fitted to shifts from −1.47 to +2.45 mm/s, so one outside that range may be further off."], "caution": "Some of these results are doubtful; see the notes after them.", "values": {"sites": {"Au1": {"isomer_shift_mm_per_s": null, "quadrupole_splitting_mm_per_s": 1.14, "Vzz_1e21_V_per_m2": 9.65, "asymmetry": 0.84, "Vzz_axis": "at 67° to its shortest bond (to Sn)"}, "Au2": {"isomer_shift_mm_per_s": null, "quadrupole_splitting_mm_per_s": -0.71, "Vzz_1e21_V_per_m2": -6.17, "asymmetry": 0.74, "Vzz_axis": "along b"}, "Au3": {"isomer_shift_mm_per_s": null, "quadrupole_splitting_mm_per_s": 1.36, "Vzz_1e21_V_per_m2": 11.1, "asymmetry": 1.0}}}, "structure": {"cell": {"a": 17.551, "b": 4.312, "c": 10.043, "beta": 97.19}, "sites": [["Au", "4i", 0.1367, 0, 0.4684], ["Au", "4i", 0.1896, 0, 0.1492], ["Au", "4i", 0.4664, 0, 0.1742], ["Sn", "2a", 0, 0, 0], ["Sn", "4i", 0.0293, 0, 0.6525], ["Sn", "4i", 0.2912, 0, 0.3918], ["Sn", "4i", 0.3252, 0, 0.0283], ["Sn", "4i", 0.3816, 0, 0.7222]], "relaxed_in": "r²SCAN", "starting_structure": "a calculated one from the Alexandria database"}, "ground_state": {"method": "r²SCAN", "program": "dft", "energy_above_hull_meV_per_atom": 60, "magnetic_order": "none"}, "notes_on_the_results": {"notes": ["The parameters are for atoms at rest. Velocities are for the γ ray of 77.3 keV. The splitting has the sign of eQVzz, for the ground level's tabulated quadrupole moment Q of +547 mb (Stone, IAEA, INDC(NDS)-0833, 2021). A site's number counts its element's sites in the structure's order.", "At Au1 the isomer shift comes out as +3.52 mm/s.", "At Au1, a coarser mesh of k-points changes the quadrupole splitting by 0.06 mm/s.", "At Au2 the isomer shift comes out as +3.61 mm/s.", "At Au3 the isomer shift comes out as +3.96 mm/s.", "At Au3 the asymmetry is so near 1 that the quadrupole splitting and Vzz have no sign.", "By Löwdin's projections in the DFT code, Au1's d orbitals hold 9.59 electrons, and dxy + dx²−y² − (dxz + dyz)/2 − dz² is −0.01, with z along the axis of Vzz; Au2's d orbitals hold 9.61 electrons, and dxy + dx²−y² − (dxz + dyz)/2 − dz² is 0.00, with z along the axis of Vzz; Au3's d orbitals hold 9.59 electrons, and dxy + dx²−y² − (dxz + dyz)/2 − dz² is +0.03, with z along the axis of Vzz. These counts move charge from anions to cations, so they compare only between sites with like neighbours, and to about 0.03 electron. A positive imbalance makes Vzz more positive, but uneven p orbitals, which aren't counted, often outweigh it.", "The isomer shift is against a source in Pt, from the density at the nucleus by a straight line that is fitted to the measured shifts of 12 sites. It misses those by nearly a fifth of their range, so the shift isn't given as a value.", "The remaining notes are on the crystal's structure and ground state.", "Started from a learned potential's guess instead, DFT relaxes the crystal into another form, with space group C2/m and 24.80 Å³ per atom, which is 7 meV per atom lower.", "The crystal lies 60 meV per atom above another structure of this formula, one from our own calculations in space group Pnma."]}, "run_times": {"this_property": ["r²SCAN single point with electric field gradients (15 atoms, 540 k-points): 78 s on 16 vCPUs (Intel Xeon).", "r²SCAN single point with electric field gradients on a coarser k-mesh as a check (15 atoms, 240 k-points): 4.1 min on 4 vCPUs (Intel Xeon).", "r²SCAN single point (15 atoms, 240 k-points): 34 s on 16 vCPUs (Intel Xeon).", "Together these used 46 vCPU-minutes."]}}